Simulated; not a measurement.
{"material": "amorphous SiO₂/largely crystalline HfO₂ with an oxide layer of 50% P and 50% Y", "family": "dipole layers between amorphous silica and largely crystalline hafnia", "design": {"dopant": "P", "codopant": "Y", "share": 50}, "added_cations_1e14_per_cm2": {"P": 3.63, "Y": 3.63}, "method": "Learned potentials made this structure. NEP89 quenched the two films, and PET-MAD relaxed them, and then, with every mass set to 25 u, melted the middle of the stack at 5000 K, held it at 3200 K for 4.5 ps, cooled it to 1400 K in 9 ps and then to 100 K, and relaxed it. r²SCAN at 500 eV (PAW, Γ point, dipole correction) then relaxed it for up to 12 steps, towards 0.12 eV/Å. Atoms tagged 0 stayed where the potentials put them, and those tagged 2 moved as one body. A threshold shift is the vacuum step of a blank, which is the same stack with a layer of HfO₂, less this stack's. In trials with P alone, no chain of bonds joined the silica to the hafnia in 3 of 16 cells. The shift of such a cell is that of two separate faces with the oxide between them, and not of a bonded gate stack.", "check_against_measurements": "This method missed its check: for six elements, differences between mean shifts were 0.32 V off, where 0.25 was allowed and predicting no change gives 0.44. That supports a large change's direction, and not its size. The other quantities are unchecked. No measured shift was compared for P. Measured with Y alone, in other stacks: −0.14 V for 0.1 nm of its oxide, and −0.22 V for 0.7 nm (Zheng et al., IEEE Transactions on Electron Devices, 2022).", "limits": "There is no silicon channel, gate metal or fixed charge, and the layer was put at the interface by hand. The potentials have no explicit long-range electrostatics. PET-MAD's energies favour large dipoles more than r²SCAN's do, so it probably exaggerates differences between layers. The slab's free faces can set its gap.", "note": "This is one small glass. Its step scatters by about 0.8 V from glass to glass, so only the mean of many is a prediction. A state's shares are as the DFT code divides it among the atoms, and another division would give other shares.", "caution": "Some of these results are doubtful; see the notes after them.", "zero_of_the_shifts": "The blank only adds HfO₂ to HfO₂, which should shift nothing, yet its vacuum step lies 0.26 ± 0.05 V from that of the stack with no layer, for an unknown cause. So the zero of these shifts is unsure by about that much, and those from the blank were mostly more negative than the measured ones.", "threshold_shift_of_all_cells_V": {"mean": -0.352, "standard_error": 0.103, "cells": 126, "mean_from_the_stack_with_no_layer": -0.091}, "r2SCAN": {"vacuum_step_hafnia_less_silica_eV": -2.559, "slab_gap_eV": 2.823, "highest_filled_state_shares": {"O": 0.94, "Si": 0.04, "Hf": 0.0, "Y": 0.01, "P": 0.0}, "lowest_empty_state_shares": {"O": 0.39, "Si": 0.0, "Hf": 0.61, "Y": 0.0, "P": 0.0}, "threshold_shift_V": 1.142, "largest_force_left_eV_per_angstrom": 0.105, "dopants": {"P": {"effective_coordination_number": 3.92, "oxygen_bond_angstrom": 1.535, "share_of_its_oxygens_on_Si": 0.12, "share_of_its_oxygens_on_Hf": 0.56}, "Y": {"effective_coordination_number": 4.95, "oxygen_bond_angstrom": 2.246, "share_of_its_oxygens_on_Si": 0.41, "share_of_its_oxygens_on_Hf": 0.35}}, "Si_O_Si_bridges": 43, "oxygens_on_one_Si": 10, "O_O_bonds": 0}, "structure_from_the_learned_potentials": {"cell_angstrom": [10.5, 10.5, 30.0], "elements": "O O O O O O Si O O O O O Si Si O O Si O O Si O O Si Si O O O Si O Si Si O O O O O Si O O O Si O O Si Si Si O Si Si Si Si Si O O Si Si O O O O O Si O O Si O O O O O O O Hf O Hf Hf O Hf Hf Hf O Hf O O O O O O O Hf Hf O Hf Hf O O O O Hf O O O Hf O O O O Hf O O O O O Hf O O O Hf Hf Hf O Hf O O O Hf Hf O O O O O O O O O O Hf Hf O O O Hf O O O O Y Y P O O O P O P O O Y O P O O O O O Y O", "tags": "110111010000111101000011111101010110011010100010111110011111100110000001211121212222122121212111212211212112111221112111122221221122122221211122111111111111111111111111", "positions_angstrom": [[9.307, 5.492, 13.755], [2.895, 9.666, 13.297], [5.738, 10.232, 6.394], [5.395, 9.005, 17.343], [0.944, 7.204, 14.195], [3.762, 1.665, 13.791], [6.43, 6.566, 7.622], [0.05, 6.539, 11.786], [1.25, 0.537, 7.507], [0.655, 1.933, 5.387], [3.642, 8.702, 6.832], [6.142, 5.999, 9.144], [5.319, 4.917, 12.184], [5.221, 6.932, 10.123], [10.054, 1.329, 9.193], [7.001, 1.917, 11.81], [0.728, 7.141, 8.023], [2.293, 1.928, 9.492], [9.621, 7.134, 5.477], [8.644, 1.46, 8.362], [10.139, 5.967, 7.781], [3.02, 0.403, 5.714], [5.805, 9.019, 15.73], [8.305, 9.814, 14.226], [6.295, 7.901, 10.858], [8.448, 4.051, 11.566], [8.966, 8.33, 10.658], [0.288, 6.032, 13.299], [0.461, 9.756, 5.282], [6.01, 0.741, 11.344], [0.999, 1.764, 8.544], [4.566, 6.161, 11.382], [2.16, 6.698, 7.371], [0.841, 7.498, 9.587], [5.901, 3.988, 10.951], [4.944, 6.432, 6.908], [1.363, 0.512, 5.891], [7.763, 2.547, 9.329], [7.054, 10.239, 10.61], [7.773, 0.113, 8.135], [3.505, 0.838, 9.715], [8.379, 9.39, 5.965], [6.702, 5.423, 12.959], [7.14, 9.61, 7.022], [4.124, 10.233, 6.772], [3.674, 7.267, 7.543], [4.976, 10.177, 15.018], [10.28, 2.947, 6.372], [0.028, 7.903, 10.931], [7.548, 8.848, 11.265], [1.934, 10.208, 12.002], [7.31, 3.145, 10.795], [1.456, 4.905, 13.414], [0.056, 8.493, 7.428], [9.87, 8.713, 5.975], [4.201, 0.168, 13.685], [1.399, 1.148, 12.361], [0.801, 9.076, 11.72], [4.196, 4.571, 13.261], [7.433, 9.206, 15.53], [10.197, 2.367, 14.299], [9.252, 5.818, 6.424], [8.962, 2.128, 6.91], [4.852, 1.4, 10.411], [8.114, 4.641, 13.06], [9.746, 4.379, 5.781], [3.961, 7.389, 9.138], [6.796, 8.162, 7.686], [7.65, 5.815, 6.83], [4.055, 0.388, 8.265], [0.745, 3.134, 7.687], [2.889, 10.172, 10.649], [5.175, 6.608, 23.188], [7.535, 9.572, 19.873], [6.056, 0.366, 19.249], [8.661, 9.199, 17.942], [5.174, 2.724, 24.662], [6.773, 7.854, 20.578], [3.424, 4.02, 24.292], [4.188, 7.307, 17.08], [1.675, 2.724, 24.664], [6.926, 9.271, 24.289], [10.425, 0.241, 22.903], [6.924, 2.77, 22.707], [7.876, 3.382, 14.091], [5.177, 7.976, 24.659], [5.174, 10.416, 24.714], [2.61, 9.849, 18.864], [3.422, 2.769, 22.707], [0.042, 7.528, 20.658], [3.424, 9.27, 24.289], [9.853, 1.66, 20.099], [6.922, 4.02, 24.292], [10.364, 3.747, 20.384], [5.106, 9.32, 20.299], [1.993, 3.992, 20.583], [3.424, 0.242, 22.9], [5.187, 1.549, 20.934], [8.672, 6.606, 23.19], [10.428, 8.02, 22.703], [10.458, 5.811, 19.623], [7.436, 0.36, 17.731], [10.425, 9.268, 24.29], [10.064, 0.279, 17.827], [3.426, 5.492, 22.902], [9.896, 3.601, 18.441], [4.708, 4.062, 20.551], [1.674, 6.606, 23.187], [3.727, 5.374, 16.122], [8.604, 7.118, 21.149], [1.978, 1.65, 18.63], [8.675, 7.975, 24.66], [8.674, 10.417, 24.718], [6.729, 3.558, 20.748], [2.712, 7.795, 15.971], [5.479, 5.927, 17.95], [10.425, 2.768, 22.71], [8.858, 1.898, 18.117], [0.713, 0.205, 19.744], [3.336, 2.425, 20.322], [9.892, 7.934, 16.968], [5.176, 1.357, 23.189], [3.426, 8.019, 22.705], [1.674, 5.166, 24.715], [5.174, 5.166, 24.716], [3.353, 5.458, 20.065], [1.674, 1.356, 23.191], [8.676, 2.725, 24.664], [7.145, 2.248, 19.337], [4.937, 6.824, 21.026], [8.671, 5.166, 24.718], [6.923, 5.492, 22.902], [1.971, 6.701, 21.098], [6.928, 8.02, 22.704], [1.674, 7.974, 24.658], [6.927, 0.244, 22.901], [1.675, 10.415, 24.717], [3.298, 8.479, 20.579], [10.423, 4.02, 24.293], [1.88, 1.308, 21.107], [3.272, 7.213, 18.967], [10.0, 8.978, 19.47], [8.676, 1.357, 23.192], [10.422, 5.492, 22.904], [6.973, 5.41, 19.786], [8.597, 2.409, 16.21], [1.404, 5.209, 16.851], [1.942, 2.721, 13.791], [9.989, 5.716, 17.492], [2.887, 0.578, 17.912], [5.307, 10.41, 12.516], [8.612, 4.001, 21.16], [1.448, 9.181, 20.948], [8.761, 2.255, 14.691], [9.834, 9.652, 14.511], [2.712, 4.407, 16.824], [2.508, 0.227, 16.522], [5.276, 7.543, 15.298], [3.143, 6.34, 14.163], [7.827, 5.195, 17.356], [6.936, 5.903, 18.324], [4.292, 1.136, 18.345], [3.224, 4.261, 18.306], [7.452, 7.393, 18.539], [2.558, 3.137, 16.048], [7.76, 9.08, 12.88], [0.955, 8.951, 15.623], [8.018, 0.951, 14.243]]}, "structure_after_r2SCAN": {"cell_angstrom": [10.5, 10.5, 30.0], "elements": "O O O O O O Si O O O O O Si Si O O Si O O Si O O Si Si O O O Si O Si Si O O O O O Si O O O Si O O Si Si Si O Si Si Si Si Si O O Si Si O O O O O Si O O Si O O O O O O O Hf O Hf Hf O Hf Hf Hf O Hf O O O O O O O Hf Hf O Hf Hf O O O O Hf O O O Hf O O O O Hf O O O O O Hf O O O Hf Hf Hf O Hf O O O Hf Hf O O O O O O O O O O Hf Hf O O O Hf O O O O Y Y P O O O P O P O O Y O P O O O O O Y O", "tags": "110111010000111101000011111101010110011010100010111110011111100110000001211121212222122121212111212211212112111221112111122221221122122221211122111111111111111111111111", "positions_angstrom": [[9.097, 5.181, 13.769], [2.891, 9.281, 12.985], [5.738, 10.232, 6.394], [5.212, 8.361, 17.238], [0.751, 6.871, 14.049], [3.633, 1.255, 13.735], [6.43, 6.566, 7.622], [-0.311, 6.312, 11.697], [1.25, 0.537, 7.507], [0.655, 1.933, 5.387], [3.642, 8.702, 6.832], [6.142, 5.999, 9.144], [5.138, 4.628, 12.068], [5.155, 6.836, 10.126], [10.048, 1.346, 9.192], [6.835, 1.796, 11.787], [0.728, 7.141, 8.023], [2.273, 1.859, 9.525], [9.621, 7.134, 5.477], [8.644, 1.46, 8.362], [10.139, 5.967, 7.781], [3.02, 0.403, 5.714], [5.548, 8.444, 15.576], [8.144, 9.376, 14.132], [6.167, 7.823, 10.88], [8.313, 3.831, 11.592], [8.862, 8.162, 10.395], [0.032, 5.726, 13.165], [0.461, 9.756, 5.282], [5.937, 0.525, 11.405], [0.999, 1.764, 8.544], [4.509, 6.0, 11.362], [2.16, 6.698, 7.371], [0.832, 7.355, 9.606], [5.778, 3.829, 10.785], [4.944, 6.432, 6.908], [1.363, 0.512, 5.891], [7.701, 2.474, 9.298], [7.039, 10.124, 10.623], [7.773, 0.113, 8.135], [3.392, 0.665, 9.702], [8.379, 9.39, 5.965], [6.454, 4.972, 13.026], [7.14, 9.61, 7.022], [4.124, 10.233, 6.772], [3.674, 7.267, 7.543], [4.652, 9.612, 14.977], [10.28, 2.947, 6.372], [-0.141, 7.679, 10.854], [7.51, 8.672, 11.138], [1.838, 9.868, 11.819], [7.186, 2.986, 10.747], [1.211, 4.61, 13.161], [0.056, 8.493, 7.428], [9.87, 8.713, 5.975], [4.09, -0.231, 13.598], [1.33, 0.823, 12.148], [0.629, 8.793, 11.722], [3.898, 4.196, 12.976], [7.136, 8.668, 15.267], [10.07, 1.963, 14.062], [9.252, 5.818, 6.424], [8.962, 2.128, 6.91], [4.666, 1.104, 10.585], [7.914, 4.277, 13.11], [9.746, 4.379, 5.781], [3.961, 7.389, 9.138], [6.796, 8.162, 7.686], [7.65, 5.815, 6.83], [4.055, 0.388, 8.265], [0.745, 3.134, 7.687], [2.668, 9.889, 10.386], [4.9, 5.545, 22.986], [7.211, 8.586, 19.663], [5.752, -0.621, 18.972], [8.372, 8.25, 17.806], [4.9, 1.661, 24.459], [6.494, 6.856, 20.374], [3.15, 2.957, 24.089], [3.935, 6.623, 16.925], [1.4, 1.662, 24.462], [6.651, 8.208, 24.087], [10.15, -0.822, 22.701], [6.65, 1.707, 22.505], [7.771, 2.98, 14.126], [4.903, 6.913, 24.457], [4.9, 9.354, 24.511], [2.251, 9.014, 18.562], [3.148, 1.706, 22.504], [-0.234, 6.542, 20.439], [3.15, 8.208, 24.087], [9.597, 0.719, 19.871], [6.648, 2.957, 24.089], [10.09, 2.804, 20.164], [4.818, 8.341, 20.094], [1.736, 3.003, 20.367], [3.15, -0.821, 22.698], [4.936, 0.536, 20.773], [8.398, 5.544, 22.987], [10.154, 6.958, 22.501], [10.2, 4.864, 19.383], [7.241, -0.546, 17.552], [10.15, 8.205, 24.088], [9.861, -0.707, 17.639], [3.151, 4.43, 22.7], [9.583, 2.708, 18.261], [4.407, 3.057, 20.234], [1.4, 5.543, 22.985], [3.373, 4.839, 15.832], [8.327, 6.105, 20.942], [1.66, 0.855, 18.518], [8.401, 6.912, 24.458], [8.4, 9.354, 24.516], [6.453, 2.554, 20.527], [2.513, 7.292, 15.88], [5.109, 5.088, 17.785], [10.151, 1.705, 22.507], [8.646, 0.947, 17.908], [0.438, -0.774, 19.553], [3.075, 1.416, 20.222], [9.544, 7.001, 16.82], [4.901, 0.294, 22.987], [3.151, 6.957, 22.502], [1.4, 4.103, 24.512], [4.9, 4.103, 24.514], [3.056, 4.495, 19.769], [1.4, 0.294, 22.989], [8.402, 1.663, 24.462], [6.88, 1.277, 19.128], [4.671, 5.821, 20.826], [8.396, 4.103, 24.515], [6.649, 4.43, 22.7], [1.699, 5.687, 20.9], [6.654, 6.958, 22.502], [1.4, 6.912, 24.456], [6.653, -0.818, 22.699], [1.401, 9.353, 24.515], [3.039, 7.497, 20.44], [10.149, 2.957, 24.091], [1.603, 0.263, 20.942], [2.984, 6.372, 18.787], [9.664, 8.049, 19.353], [8.402, 0.295, 22.99], [10.148, 4.43, 22.701], [6.674, 4.381, 19.513], [8.549, 1.644, 16.048], [1.004, 4.649, 16.429], [1.866, 2.406, 13.454], [9.588, 4.764, 17.244], [2.552, -0.17, 17.733], [5.392, 10.128, 12.618], [8.33, 3.024, 20.965], [1.184, 8.174, 20.722], [8.669, 1.76, 14.514], [9.599, 9.239, 14.695], [2.32, 3.867, 16.466], [2.203, -0.38, 16.316], [5.033, 6.957, 15.167], [2.896, 6.017, 13.906], [7.409, 4.257, 17.056], [6.578, 4.948, 18.082], [3.959, 0.321, 18.249], [2.735, 3.682, 17.957], [7.155, 6.418, 18.337], [2.218, 2.587, 15.72], [7.85, 8.659, 12.727], [0.624, 8.315, 15.747], [7.894, 0.511, 13.964]]}, "notes_on_the_results": {"known_limit": "The melt's height was fixed by an assumed volume for each oxide, mostly near its crystal's, so the added thickness largely repeats that input, and says little about which volumes suit a glass. Also, the blank's own HfO₂ opens about two Si–O–Si bridges a cell, and leaves about four more oxygens on one Si, so a gain in bridges against the blank needn't mean that a layer makes any. "}, "run_times": ["melt and quench of 2 cells with the learned potential PET-MAD, 64 runs (168 atoms): 2,067 to 4,628 s each on 4 vCPUs (AMD EPYC, Intel Xeon).", "r²SCAN relaxation, 128 runs (168 atoms): 126 to 1,154 s each on 16 vCPUs (AMD EPYC, Intel Xeon).", "HSE06 single point, 4 runs (168 atoms): 426 to 1,003 s each on 16 vCPUs (AMD EPYC, Intel Xeon)."]}